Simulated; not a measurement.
{"formula": "Mg3MoN4", "space_group": "Pmn2_1", "property": "point defect", "of": {"defect": "Li on Mg's site", "site": ["Mg", "2a", 0, 0.1612, 0]}, "method": {"name": "r²SCAN supercell at one k-point, searched from several starting structures in PBEsol, corrected for its size, and set against HSE06's band edges", "program": "VASP 6.6.1, with our DFT code for the band edges and the permittivity, and pydefect 0.10.1 for the correction", "known_error": "Twenty-four acceptors' levels were 0.26 eV from measured ones on average, and mostly too deep, and localised holes were up to 0.8 eV too deep; formation energies were 0.5 eV off for Schottky and Frenkel pairs, nearly all in halides, and a like calculation of neutral oxygen vacancies was 0.8 eV off."}, "notes": ["Charges from +1 to −1 were calculated, in a supercell of 64 atoms whose images lie 10.3 Å apart. There, at one mean-value k-point, away from Γ, VASP relaxed nine defect structures with PBEsol, and then, with r²SCAN, the best at each charge that the defect held. A relaxation stops, often at its first step in the second functional, once it is predicted to gain under 4 meV more in the first or 8 meV in the second, and that gain is counted. One that runs out of steps may have up to 50 meV left. The size correction (after Kumagai and Oba) uses a static permittivity of 8.6 to 10.8 by axis. Of two sites it is on the one that is lowest at a charge of −1, by 0.05 eV in PBEsol. Its other charges were started only there, and on another site its levels may differ.", "The remaining notes are on the crystal's structure and ground state.", "The gap in r²SCAN is typically 20 to 30% too narrow, by our tests."], "caution": "Some of these results are doubtful; see the notes after them.", "values": {"host_band_gap_eV": 4.25, "stable_charges": [0, -1], "further_charges_may_be_stable": true, "transition_levels": [{"charges": "0/-1", "above_valence_band_eV": 0.81, "below_conduction_band_eV": 3.45, "kind": "hole localised at the defect"}], "formation_energy_with_fermi_level_at_valence_band_top_eV": {"0": 2.64, "-1": 3.44}, "formation_energy_with_fermi_level_in_mid_gap_eV": 1.32, "growth_for_these_energies": {"chemical_potentials_from_elements_at_0_K_eV": {"Li": -0.68, "Mg": -0.87}, "in_equilibrium_with": ["solid Mg₃N₂ from the Materials Project", "solid MgMoN₂ from the Materials Project", "solid Li₆MoN₄ from the Materials Project"]}, "unpaired_electrons": {"0": 1, "-1": 0}, "capture_of_a_carrier": {"charge_before": 0, "captures": "electron", "zero_phonon_line_eV": 3.45, "relaxation_energy_eV": 0.53, "mean_phonon_energy_meV": 66, "huang_rhys_factor": 8.1, "classical_barrier_to_nonradiative_capture_eV": 3.98, "emission_peak_if_radiative_eV": 2.91, "emission_width_at_300_K_eV": 0.48}}, "structure": {"cell": {"a": 6.726, "b": 5.816, "c": 5.229}, "sites": [["Mg", "2a", 0, 0.1612, 0], ["Mg", "4b", 0.2476, 0.3309, 0.4993], ["Mo", "2a", 0, 0.8293, 0.4906], ["N", "2a", 0, 0.1351, 0.5969], ["N", "2a", 0, 0.8266, 0.1381], ["N", "4b", 0.2305, 0.6774, 0.5976]], "relaxed_in": "r²SCAN", "starting_structure": "a calculated one from the Materials Project"}, "ground_state": {"method": "r²SCAN", "program": "our DFT code", "energy_above_hull_meV_per_atom": 0, "magnetic_order": "none"}, "notes_on_the_results": {"notes": ["Aligned by the mean electrostatic potential, HSE06's valence-band top lies 0.54 eV below r²SCAN's, and its conduction-band bottom 0.25 eV above r²SCAN's, whose gap is 3.46 eV with the supercell's settings. Unless it is said below, a deep level stays put while those edges move, so its depth changes by that edge's shift.", "At the level (0/−1) the hole is localised on and around one N (one with 1 Li, 2 Mg and 1 Mo neighbours). Its energy is taken from the orbital that it empties, in the distorted cell with that orbital filled, since r²SCAN would spread it out, and moves with the valence-band top from r²SCAN to HSE06. It isn't known whether the defect can turn positive, since no starting structure put a second hole into the first one's distortion.", "At a charge of −1, it has 4 N at 2.10 to 2.18 Å, where Mg had 4 N at 2.08 to 2.11 Å. At a charge of 0 the defect has the localised hole. 43% of its orbital is on one N, with 22% on another N nearby. The first N's bond to Mo, of 1.83 Å, lengthens by 0.04 Å, its 2 bonds to Mg, of 2.06 Å, lengthen by 0.03 Å, and its bond to Li, of 2.16 Å, lengthens by 0.35 Å.", "By these energies the crystal can't form from N₂ at 1000 K and 1 bar (−1.03 eV for N), so the growth that needs the least of that gas is taken, whether or not it is the best.", "At a charge of 0 the defect can capture an electron from the conduction-band bottom, which frees 3.45 eV. The atoms then move, by 1.2 amu^½ Å in mass-weighted distance, and give 0.53 eV to phonons, so the emission peaks at 2.91 eV. Of that relaxation, 0.20 eV is the correction for the cell's size, mostly for the ions' polarisation beyond it. The motion and its forces are only those within the cell. By the forces that set off that motion, the phonons' mean energy is 66 meV, and so the Huang–Rhys factor is 8.1. That makes the band 0.44 eV wide at half its height in the cold, and 0.48 eV at 300 K. The two states' parabolas cross 4.0 eV up, which is the classical barrier to capture without light. Any error in HSE06's gap passes into these energies. Stiff modes rule the phonons' mean energy, so the Huang–Rhys factor is a lower bound. The electron is taken from its band's edge, though by this method it first traps itself in this crystal, by 0.30 eV, which would lower the zero-phonon line by as much. In our tests in GaN, this method's emission peaks were 0.15 to 0.9 eV too low.", "With the Fermi level less than 0.81 eV below the conduction-band bottom its energy is below zero, so it would form until it had pushed the Fermi level back.", "Only the nearest neighbours are listed, so longer bonds may be left out. HSE06 often makes so wide a gap too narrow, by a few tenths of an eV or, in the widest, by over 2 eV, so levels may lie further from one edge or both than is given, and one just inside the true gap may be missed. The edges' error also passes into the formation energies of charged states, and of those with a shallow or localised carrier.", "The remaining notes are on the crystal's structure and ground state.", "Learned potentials relaxed some other structures of this formula and put them higher, and DFT didn't calculate them, so one may still be lower."]}, "run_times": {"this_property": ["Our DFT code, r²SCAN single point (16 atoms, 48 k-points): 7 s on 4 vCPUs (AMD EPYC 9R45).", "Our DFT code, HSE06 single point with band energies (16 atoms, 36 k-points, bands at 6 k-points): 66 s on 16 vCPUs (AMD EPYC).", "Our DFT code, r²SCAN single point with band energies (16 atoms, 108 k-points, bands at 4 k-points): 15 s on 4 vCPUs (AMD EPYC).", "Our DFT code, r²SCAN DFPT Γ-point phonons, permittivity and Born charges with their ground state (16 atoms, 48 k-points, further k-points of its own for the field's response): 91 s on 4 vCPUs (Intel Xeon 6975P-C).", "pydefect, finite-size charge corrections, 16 runs: 2 s each on 4 vCPUs (AMD EPYC), summing to 32 s.", "Its runs, timed or not, include those on the perfect crystal, and any on an element, but not those behind its hull of competing phases."]}}